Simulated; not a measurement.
{"material": "amorphous Ge₁₃Se₅₃S₂₆Te₈", "family": "infrared chalcogenide glasses", "design": {"base": "Se", "second": "Ge", "second_percent": 13, "third": "S", "third_percent": 26, "fourth": "Te", "fourth_percent": 8}, "nominal_atomic_percent": {"Ge": 13.0, "S": 26.0, "Se": 53.0, "Te": 8.0}, "method": "One cell of this glass, which learned potentials quenched from the melt and DFT then relaxed. One cell's values scatter about the glass's. The melts were cooled under a load, which was chosen to bring six trial glasses near their measured densities. So fast a quench leaves more disorder than a real glass has, and the composition may really crystallise or unmix. VASP then calculated the cells in r²SCAN+rVV10 at one k-point, without spin. A cell counts as relaxed if no force is over 0.15 eV/Å. A learned potential proposes how the ions follow a strain or a field, and directions in which it slides are pinned. That can leave one cell's modulus a fifth too high. The moduli are Voigt's averages, an upper bound. Neighbours are counted within 0.4 Å of the sum of their covalent radii but not across four-membered rings, and their means are over the atoms. The mean bond length averages each kind of bond's median. The formation energy is from the elements' crystals and molecules, whose runs had their own cutoff and k-meshes, with no correction. The electrons' responses are plain r²SCAN's. The spectrum is of independent electrons on a finer mesh, with the empty bands raised by HSE06's shift. Tauc's line is fitted where α is 100,000 to 400,000 per cm. The index is at 1550 nm, from that spectrum alone. The index leaves out the defects' absorption, below the Tauc gap or under 0.25 eV in r²SCAN. A nearly gapless cell's index can be a fifth from the others'.", "check_against_measurements": {"summary": "Against measurements on chalcogenide films and glasses, this method's mean error, and its root-mean-square error in a change, were: density 3% low and 4% (32 cases, and 1 with no value); Young's modulus 14% low and 20% (32 cases); index 7% high and 11% (18 cases); dielectric constant κ 4% high and 24% (8 cases, and 2 with no value); Tauc gap 22% low and 29% (27 cases). Over amorphous materials of all sorts, they were 1% high and 2% for 50 bond lengths, and 1% high and 13% for 53 coordination numbers. Between like materials the Tauc gap did no better than predicting no change. There were too few cases to judge dielectric constant κ. No formation energy or thermal conductivity was compared.", "properties": {"density": {"bar": "met", "least_change_taken_as_resolved": "10%"}, "Young's modulus": {"bar": "missed, with an error in a change of 20%, against a bar of 13% and 44% for predicting no change", "least_change_taken_as_resolved": "22%"}, "refractive index": {"bar": "missed, with an error in a change of 11%, against a bar of 3.5% and 22% for predicting no change", "least_change_taken_as_resolved": "13%"}, "mean bond length": {"bar": "missed, with an error in a change of 2.7% among films, against a bar of 2% and 22% for predicting no change", "least_change_taken_as_resolved": "4%"}, "mean coordination number": {"bar": "missed, with an error in a change of 13% (15% among films), against a bar of 10% and 69% for predicting no change", "least_change_taken_as_resolved": "17%"}}, "failed": {"Tauc gap, between like materials": "an error in a change of 29%, against a bar of 9% and 24% for predicting no change"}}, "atoms_in_the_cell": {"Ge": 13, "S": 26, "Se": 53, "Te": 8}, "density_g_per_cm3": 3.897, "mean_coordination": 2.26, "mean_bond_length_angstrom": 2.336, "formation_energy_ev_per_atom": -0.02, "static_dielectric_constant": 9.247, "refractive_index": 2.613, "tauc_gap_ev": 1.472, "electronic_dielectric_constant": 6.882, "hse06_gap_between_levels_at_gamma_ev": 0.802, "failures": ["It gave no elastic constants. They came out unstable, which this method's noise can cause."], "structure_from_the_learned_potential": {"cubic_cell_side_angstrom": 14.493, "positions_angstrom": {"Ge": [[9.556, 12.153, 10.796], [8.916, 7.958, 4.749], [7.612, 13.213, 13.723], [7.752, 9.92, 12.741], [10.285, 8.984, 1.968], [4.871, 9.363, 6.294], [4.214, 10.5, 3.64], [0.194, 13.125, 4.392], [10.735, 5.07, 5.054], [0.177, 10.466, 13.993], [12.978, 4.444, 2.597], [5.476, 1.205, 0.396], [13.735, 7.94, 1.1]], "S": [[7.197, 11.174, 0.014], [9.288, 13.586, 9.079], [6.056, 8.492, 12.651], [9.464, 9.91, 3.837], [5.022, 10.16, 8.391], [13.609, 4.653, 10.277], [10.772, 4.688, 2.866], [2.228, 6.403, 11.428], [4.496, 0.881, 7.95], [11.704, 7.152, 9.483], [7.678, 10.984, 10.753], [13.985, 4.527, 4.604], [7.822, 8.039, 6.699], [12.12, 7.88, 2.617], [2.678, 11.279, 11.606], [11.906, 11.817, 2.201], [2.303, 11.175, 13.565], [0.285, 8.049, 7.845], [4.767, 9.236, 1.898], [5.99, 10.774, 4.982], [5.379, 1.535, 9.675], [0.264, 2.016, 0.606], [4.362, 14.033, 13.868], [10.918, 7.213, 5.584], [10.693, 13.437, 1.798], [8.334, 2.515, 4.914]], "Se": [[7.495, 0.148, 1.127], [8.586, 4.451, 5.902], [0.371, 13.812, 12.668], [3.878, 11.986, 8.079], [7.193, 6.588, 12.248], [10.723, 2.138, 10.663], [0.13, 5.729, 1.359], [12.734, 2.413, 1.362], [11.553, 10.833, 10.5], [13.215, 12.231, 13.274], [9.371, 1.14, 6.408], [5.471, 13.566, 7.165], [1.286, 0.894, 2.211], [5.752, 3.014, 13.367], [7.837, 6.611, 3.141], [3.6, 7.36, 2.392], [14.263, 13.469, 2.094], [0.518, 9.856, 1.768], [11.376, 5.59, 13.33], [1.968, 2.52, 9.66], [2.597, 1.513, 11.719], [9.795, 8.836, 13.103], [2.86, 3.505, 5.493], [12.469, 3.777, 6.029], [3.319, 3.175, 13.192], [13.722, 8.41, 13.232], [9.509, 4.177, 12.647], [10.275, 3.779, 8.819], [8.631, 7.566, 1.03], [13.797, 0.34, 5.79], [0.264, 13.775, 7.653], [14.114, 2.583, 9.733], [10.86, 10.535, 0.313], [11.161, 0.277, 9.287], [11.01, 0.267, 3.463], [5.763, 7.164, 6.262], [1.373, 9.31, 9.506], [2.573, 13.513, 4.663], [2.737, 9.513, 5.256], [5.567, 5.501, 10.908], [1.308, 12.99, 10.74], [4.197, 1.937, 2.24], [9.808, 5.891, 9.625], [3.391, 12.508, 2.721], [5.693, 3.617, 3.012], [6.423, 4.877, 8.833], [7.226, 2.671, 9.21], [8.799, 2.802, 14.294], [3.14, 7.944, 10.083], [5.841, 13.821, 12.245], [9.48, 13.783, 5.066], [9.789, 13.465, 12.769], [13.904, 10.997, 5.164]], "Te": [[13.345, 11.603, 7.609], [13.643, 4.65, 12.717], [2.797, 6.081, 5.521], [5.352, 2.958, 5.471], [1.207, 5.891, 7.837], [4.531, 5.843, 0.605], [2.506, 7.206, 13.672], [10.942, 9.227, 8.56]]}}, "structure_relaxed_by_dft": {"cubic_cell_side_angstrom": 14.383, "positions_angstrom": {"Ge": [[9.499, 12.163, 10.672], [8.825, 7.726, 4.651], [7.548, 13.037, 13.566], [7.639, 9.777, 12.454], [10.212, 8.9, 1.891], [4.842, 9.065, 6.246], [4.303, 10.548, 3.69], [0.519, 13.144, 4.435], [10.589, 4.821, 4.94], [0.32, 10.341, 13.83], [13.013, 4.397, 2.635], [5.566, 1.353, 0.271], [13.695, 7.875, 1.154]], "S": [[7.176, 10.982, 14.334], [9.195, 13.768, 9.049], [5.704, 8.655, 12.089], [9.387, 9.725, 3.806], [4.995, 9.82, 8.373], [13.541, 4.775, 10.43], [10.772, 4.514, 2.726], [2.151, 6.43, 11.422], [4.503, 0.659, 7.853], [11.599, 7.301, 9.258], [7.575, 11.091, 10.58], [13.821, 4.524, 4.721], [7.752, 7.646, 6.611], [12.018, 7.761, 2.582], [2.758, 11.221, 11.452], [11.923, 11.86, 1.929], [2.45, 11.078, 13.411], [0.108, 8.204, 7.664], [4.406, 9.535, 1.714], [6.147, 10.314, 4.944], [5.137, 1.439, 9.636], [0.487, 1.954, 0.54], [4.364, 14.016, 13.835], [10.817, 6.959, 5.479], [10.93, 13.48, 2.641], [8.127, 2.247, 4.646]], "Se": [[7.65, 0.331, 0.897], [8.429, 4.146, 5.706], [0.485, 13.733, 12.544], [3.836, 11.647, 8.184], [6.314, 6.527, 12.01], [10.934, 2.478, 10.551], [0.327, 5.754, 1.599], [12.898, 2.306, 1.449], [11.455, 10.863, 10.232], [13.272, 12.034, 12.927], [8.198, 0.742, 6.354], [5.588, 13.19, 7.424], [1.675, 0.794, 1.98], [5.771, 2.979, 12.917], [7.808, 6.445, 2.977], [3.763, 7.486, 2.38], [0.334, 13.213, 2.08], [0.555, 9.819, 1.765], [11.427, 5.46, 13.649], [2.093, 2.754, 9.612], [2.491, 1.836, 11.769], [9.56, 8.549, 12.697], [2.711, 3.42, 5.713], [12.275, 3.543, 5.973], [3.475, 3.508, 13.079], [13.653, 8.286, 13.164], [9.204, 4.483, 13.109], [9.749, 4.105, 9.162], [8.605, 7.487, 0.831], [13.859, 0.54, 5.648], [0.195, 13.876, 7.631], [14.136, 2.875, 9.49], [10.752, 10.669, 0.434], [11.069, 0.46, 9.144], [10.69, 13.084, 4.811], [5.611, 6.824, 6.169], [1.195, 9.39, 9.422], [2.825, 13.49, 5.067], [2.74, 9.521, 5.199], [5.077, 5.474, 10.253], [1.612, 13.105, 10.632], [4.231, 2.172, 2.056], [9.946, 6.175, 10.279], [3.945, 12.83, 3.136], [5.357, 3.963, 3.114], [6.307, 4.62, 8.471], [7.046, 2.53, 9.346], [9.515, 2.289, 12.715], [2.917, 7.97, 9.948], [5.716, 13.578, 12.143], [8.372, 13.142, 5.165], [9.767, 13.362, 12.693], [13.895, 11.091, 5.08]], "Te": [[13.15, 11.714, 7.492], [13.189, 3.978, 12.759], [2.706, 5.99, 5.469], [5.194, 2.844, 5.41], [0.922, 6.031, 7.655], [4.91, 6.213, 0.51], [2.541, 7.181, 13.648], [10.664, 9.294, 8.329]]}}, "run_times": ["melt and quench on a learned NEP in LAMMPS, and an anneal on PET-MAD-S 1.6, 6 runs (100 atoms): 1,235 to 1,319 s each on 4 vCPUs (AMD EPYC).", "r²SCAN+rVV10 relaxation in VASP, 6 runs (100 atoms): 481 to 3,545 s each on 16 vCPUs (AMD EPYC, Intel Xeon).", "r²SCAN response to a field in VASP, with no result: 9,535 s on 16 vCPUs (AMD EPYC).", "r²SCAN+rVV10 elastic constants in VASP, 5 runs (100 atoms): 974 to 1,745 s each on 16 vCPUs (AMD EPYC, Intel Xeon).", "HSE06 levels in VASP, 4 runs (100 atoms): 105 to 242 s each on 16 vCPUs (AMD EPYC, Intel Xeon).", "r²SCAN optical spectrum in VASP, 4 runs (100 atoms): 431 to 861 s each on 16 vCPUs (AMD EPYC, Intel Xeon).", "r²SCAN response to a field in VASP, 3 runs (100 atoms): 1,260 to 2,953 s each on 16 vCPUs (AMD EPYC, Intel Xeon).", "r²SCAN+rVV10 force constants in VASP, 3 runs (100 atoms): 581 to 921 s each on 16 vCPUs (AMD EPYC, Intel Xeon).", "r²SCAN+rVV10 elastic constants in VASP, with no result: 1,184 s on 16 vCPUs (AMD EPYC)."]}